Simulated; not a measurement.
{"formula": "SrZrO3", "space_group": "I4/mcm", "property": "spin–orbit splittings at the band edges", "method": {"name": "r²SCAN with spin–orbit coupling", "program": "dft", "known_error": "In our tests on 11 semiconductors with no atom heavier than tellurium, r²SCAN's split-off energies were typically 5% under the measured ones (in Carrier and Wei, arXiv:cond-mat/0403409), while its gaps are usually too narrow, and its spin splittings have had only one test against measurement (Sakano et al., arXiv:1205.3005)."}, "notes": ["The bands, and so the gap, were made self-consistent with spin–orbit coupling, with no atom moved.", "The crystal has an inversion, which with time reversal keeps every level twofold, so no band's spins are split.", "Coordinates of k are in the reciprocal axes of the conventional cell.", "The remaining notes are on the crystal's structure and ground state.", "A real form can lie above another if it is made at high pressure or temperature. DFT can also misrank two forms, as r²SCAN puts rutile above anatase, and hcp Co above bcc.", "The gap in r²SCAN is typically 20 to 30% too narrow, by our tests."], "values": {"r²SCAN_gap_without_the_coupling_eV": 4.23, "r²SCAN_gap_with_the_coupling_eV": 4.21, "valence_top_at": "near k = (0.46, 0.46, 0)", "conduction_bottom_at": "Γ", "valence_spin_splitting_meV": 0, "valence_spin_splitting_coefficient_α_eV_Å": 0, "conduction_spin_splitting_meV": 0, "conduction_spin_splitting_coefficient_α_eV_Å": 0}, "structure": {"cell": {"a": 5.771, "c": 8.358}, "sites": [["Sr", "4b", 0, 0.5, 0.25], ["Zr", "4c", 0, 0, 0], ["O", "4a", 0, 0, 0.25], ["O", "8h", 0.192, 0.692, 0]], "relaxed_in": "r²SCAN", "starting_structure": "a calculated one from the Materials Project"}, "ground_state": {"method": "r²SCAN", "program": "dft", "energy_above_hull_meV_per_atom": 10, "magnetic_order": "none"}, "notes_on_the_results": {"notes": ["Without the coupling, neither edge is a threefold level that lies clear of the other bands, so no split-off energy is given.", "The remaining notes are on the crystal's structure and ground state.", "The crystal lies 10 meV per atom above another structure of this formula, a measured one (COD 1528398) in space group Pnma."]}, "run_times": {"this_property": ["r²SCAN+SOC single point with band energies (10 atoms, 75 k-points, with a search for the band edges): 55 s on 16 vCPUs (Intel Xeon)."]}}